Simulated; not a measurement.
{"formula": "AgCdAlTe3", "space_group": "Cm", "property": "point defect", "of": {"defect": "F on Te's site", "site": ["Te", "2a", 0.5014, 0, 0.2558]}, "method": {"name": "r²SCAN+rVV10 supercell at one k-point, searched from several starting structures in PBEsol, corrected for its size, and set against HSE06's band edges", "program": "VASP 6.6.1, with our DFT code for the band edges and the permittivity, and pydefect 0.10.1 for the correction"}, "notes": ["Charges from +1 to −3 were calculated, in a supercell of 48 atoms whose images lie 10.9 Å apart. There, at one mean-value k-point, away from Γ, VASP relaxed 22 defect structures with PBEsol, and then, with r²SCAN+rVV10, the best at each charge that the defect held. A relaxation stops, often at its first step in the second functional, once it is predicted to gain under 4 meV more in the first or 8 meV in the second, and that gain is counted. One that runs out of steps may have up to 50 meV left. The size correction (after Kumagai and Oba) uses a static permittivity of 9.8 to 10.3 by axis. Of three sites it is on the one that is lowest at a charge of +1, by 0.22 and 0.72 eV in PBEsol. Its other charges were started only there, and on another site its levels may differ.", "F₂ is taken as no richer than at 1000 K and 1 bar, and all else is at 0 K.", "The remaining notes are on the crystal's structure and ground state.", "r²SCAN+rVV10 puts Cu's and Ag's filled d levels too high, so such a compound's gap is typically 0.6 to 1.1 eV too narrow, and can close."], "caution": "Some of these results are doubtful; see the notes after them.", "structure": {"cell": {"a": 14.828, "b": 4.427, "c": 6.434, "beta": 115.74}, "sites": [["Ag", "2a", 0, 0, 0], ["Cd", "2a", 0.3283, 0, 0.3257], ["Al", "2a", 0.6595, 0, 0.6421], ["Te", "2a", 0.1602, 0, 0.8833], ["Te", "2a", 0.5014, 0, 0.2558], ["Te", "2a", 0.8242, 0, 0.5899]], "relaxed_in": "r²SCAN+rVV10", "starting_structure": "a calculated one, made by putting other elements into a structure from the Materials Project or the Crystallography Open Database and relaxing it with the learned potential PET-OMat"}, "values": {"host_band_gap_eV": 1.32, "stable_charges": [1, -1], "transition_levels": [{"charges": "+1/-1", "above_valence_band_eV": 0.78, "below_conduction_band_eV": 0.55}], "formation_energy_with_fermi_level_at_valence_band_top_eV": {"+1": 1.6, "-1": 3.16, "-2": 4.65, "-3": 6.51}, "formation_energy_with_fermi_level_in_mid_gap_eV": 2.26, "growth_for_these_energies": {"favours_the_defect": "most", "chemical_potentials_from_elements_at_0_K_eV": {"F": -4.91, "Te": -0.34}, "in_equilibrium_with": ["the phases into which the crystal would decompose, in its place", "elemental Ag", "solid CdTe from the Materials Project", "solid AgAlTe₂ from the Materials Project", "solid AlF₃ from the Materials Project", "solid CdAl₂Te₄ from the Materials Project"]}}, "ground_state": {"method": "r²SCAN+rVV10", "program": "our DFT code", "energy_above_hull_meV_per_atom": 20, "magnetic_order": "none"}, "notes_on_the_results": {"notes": ["Aligned by the mean electrostatic potential, HSE06's valence-band top lies 0.30 eV below r²SCAN+rVV10's, and its conduction-band bottom 0.12 eV above r²SCAN+rVV10's, whose gap is 0.91 eV with the supercell's settings. These values leave out spin–orbit coupling, which narrows the ground state's gap by 0.07 eV. Unless it is said below, a deep level stays put while those edges move, so its depth changes by that edge's shift.", "The level (+1/−1) takes more than one electron at once (negative U), and there the charge 0 lies 0.53 eV higher by a hydrogen-like estimate.", "At a charge of +1, it has 1 Al at 1.67 Å, where Te had 1 Al at 2.57 Å, 2 Ag at 2.75 Å and 1 Cd at 2.79 Å (of which 2 Ag are now 3.72 Å away and 1 Cd is now 3.80 Å away), and lies 0.9 Å off the site. At a charge of −1, it has 1 Al at 1.74 Å and 1 Cd at 2.35 Å, where Te had 1 Al at 2.57 Å, 2 Ag at 2.75 Å and 1 Cd at 2.79 Å (of which 2 Ag are now 3.33 Å away), and lies 1.8 Å off the site, and one Al atom has moved 1.1 Å towards the defect's site.", "At a charge of −3 it or the atoms near it can rearrange, but the best such structure that was found misses being stable by 0.70 eV where it comes nearest: it has 1 Al at 1.71 Å and 1 Ag at 2.55 Å, where Te had 1 Al at 2.57 Å, 2 Ag at 2.75 Å and 1 Cd at 2.79 Å (of which 1 Ag is now 3.62 Å away and 1 Cd is now 3.29 Å away), and lies 2.2 Å off the site, and one Cd atom has moved 1.5 Å towards the defect's site.", "These energies put the crystal 20 meV per atom above its competing phases of other formulas, which is within the functional's error, so it is taken as level with them, which narrows the chemical potentials' range or fixes them.", "At a charge of −3 at least one starting structure didn't settle, or rearranged the whole cell, and is left out.", "The size correction reaches 1.6 eV, so the energy at a charge of −3 is less sure. Only the nearest neighbours are listed, so longer bonds may be left out."], "on_the_method": {"known_error": "Twenty donors' levels were 0.15 eV from measured ones on average, but the seven deeper than 0.1 eV were 0.4 off and the worst 1.4; formation energies were 0.5 eV off for Schottky and Frenkel pairs, nearly all in halides, and a like calculation of neutral oxygen vacancies was 0.8 eV off."}}, "run_times": {"this_property": ["Our DFT code, r²SCAN single point, 2 runs (6 atoms): 5 s (48 k-points) and 29 s (192 k-points) on 4 vCPUs.", "Our DFT code, r²SCAN single point with band energies (6 atoms, 135 k-points, bands at 164 k-points): 17 s on 16 vCPUs (Intel Xeon).", "Our DFT code, r²SCAN single point with band energies (6 atoms, 135 k-points, bands at 21 k-points): 22 s on 4 vCPUs (Intel Xeon Platinum 8488C).", "Our DFT code, HSE06 single point with band energies (6 atoms, 72 k-points, bands at 2 k-points): 77 s on 16 vCPUs (AMD EPYC).", "Our DFT code, HSE06 single point (6 atoms, 72 k-points): 59 s on 16 vCPUs (AMD EPYC).", "Our DFT code, r²SCAN single point with band energies (6 atoms, 135 k-points, bands at 4 k-points): 14 s on 4 vCPUs (AMD EPYC).", "Our DFT code, r²SCAN DFPT Γ-point phonons, permittivity and Born charges with their ground state (6 atoms, 135 k-points, further k-points of its own for the field's response): 66 s on 16 vCPUs (AMD EPYC).", "pydefect, finite-size charge corrections, 24 runs: 1 to 4 s each on 4 vCPUs (AMD EPYC), summing to 59 s.", "Its runs, timed or not, include those on the perfect crystal, and any on an element, but not those behind its hull of competing phases."]}}